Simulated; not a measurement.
{"molecule": "CH3Br", "what": "The cross section and rate for the ionisation of bromomethane by electrons, with its polarisability, in the gas", "formula": "CH3Br", "about": "Each species is calculated as one molecule in vacuum, in its lowest form found. Molecules are chosen to fill series, and some have never been made.", "series": ["The ions of MH3Br, in the gas", "The ions of CBrX3, in the gas", "The ions of CH3X, in the gas", "The ions of CHₙBr, in the gas", "The ions of CH₄₋ₙBrₙ, in the gas"], "method": {"structure": "The lowest form found of the neutral, a singlet, from starts that the learned potential OrbMol-v2 proposed. It was relaxed in ωB97X-D3(BJ), in PySCF.", "cross_section": "The binary-encounter-Bethe (BEB) model of Kim and Rudd (Phys. Rev. A 50, 3954), a formula with no fitted constant, on the binding and kinetic energies of Hartree–Fock orbitals from PySCF 2.15.1. Those are in def2-TZVP. The level with the largest share (94%) of the orbital that ωB97X-D3(BJ)'s ion lacks is moved to ωB97M-V's vertical ionisation energy, as is any that lies above that, and the others keep Hartree–Fock's energies, which are often too deep. The rates depend strongly on those levels, so they're rougher than the peak. It's the total over all the ions that a collision gives, but leaves out excitation followed by autoionisation. Orbitals of like energies are listed together. Atoms beyond Ne have that basis uncontracted, and SBKJC core potentials, after Huo and Kim (Chem. Phys. Lett. 319, 576). Ionisation from those cores is left out.", "on_G₀W₀'s_levels": "The same sum, on ωB97X-D3(BJ)'s orbitals in that basis, with their binding energies from PySCF's G₀W₀ (density-fitted, by analytic continuation), and with no level moved. Each estimates a band of the photoelectron spectrum, without spin–orbit coupling, though beyond about 20 eV a real band often breaks up into satellites. Levels that DFT puts deeper than 40 eV only keep DFT's energies, and are marked so. A level's make-up is Löwdin's, in the free atoms' orbitals.", "dipole_and_polarisability": "ωB97M-V without its VV10 term, in PySCF, with all electrons in x2c-TZVPPall and diffuse functions. The polarisability is the electronic part alone, from the dipole in small static fields."}, "checks_against_measurements": ["On 13 measured peak cross sections of main-group molecules (etchants, CO2 and halides of Si, Ga, Ge and Sn), BEB on Hartree–Fock's levels is off by a mean of 1.54 Å² (20.6%), and it misses the limits that were set beforehand (20% in values, 50% in their differences, and 85% of those with the right sign). Its mean signed error is -9.8%, and its largest is 3.71 Å². Its differences between related molecules are 38% off, and 10 of the 11 that are clearly not zero have the right sign. On those 13, BEB on G₀W₀'s levels is off by 22.7%, and misses the limits too. On 7 more (alcohols, oxides of nitrogen and C2H2), which are too few to judge, the two are off by 12.5% and 20.6%, or 16.1% and 19.5% with a rough value for SiMe4.", "The rates, and the cross sections away from the peak, aren't checked.", "On 240 measured photoelectron bands up to 20 eV, of 50 small closed-shell molecules with no metal (matched in order), G₀W₀ is off by a mean of 0.24 eV (1.6%) and at most 1.0 eV, which passes the limit of 3% that was set beforehand. On 58 measured first bands of closed shells, many with heavy atoms, G₀W₀ is off by a mean of 0.15 eV (1.3%) and at most 0.5 eV, which passes the limit of 3% that was set beforehand. Radicals' aren't checked.", "On 16 measured polarisabilities (of hydrides, halides, three metallocenes and OsO4), ωB97M-V is off by a mean of 0.31 Å³ (3.6%), which passes the limit of 6% that was set beforehand, as do its trends. Its mean signed error is -2.2%, and its largest is 0.93 Å³. Its differences between related molecules are 11% off, and 23 of the 23 that are clearly not zero have the right sign."], "vertical_ionisation_energy_eV": {"ωB97M-V": 10.39, "PBE0-D3(BJ)": 10.38, "r²SCAN-D4": 10.38, "B2GP-PLYP-D3(BJ)": 10.42, "CCSD(T)": 10.49}, "Hartree–Fock_orbitals_[binding_eV,kinetic_eV,electrons]": [[10.8, 19.5, 4, "moved to the ionisation energy"], [13.7, 23.5, 2], [16.6, 25.7, 4], [24.7, 28.0, 2], [29.2, 19.9, 2], [307.1, 436.0, 2]], "BEB_cross_section_Å²": {"12 eV": 0.51, "15 eV": 1.5, "20 eV": 3.2, "30 eV": 5.44, "50 eV": 7.08, "70 eV": 7.27, "100 eV": 6.87, "200 eV": 5.22, "500 eV": 2.95, "1000 eV": 1.76}, "its_peak": {"eV": 65, "Å²": 7.28}, "BEB_rate_coefficient_for_Maxwellian_electrons_m³_per_s": {"kT = 2 eV": {"value": 2.4e-16, "with_the_methods'_highest_and_lowest_ionisation_energies": [2.3e-16, 2.4e-16]}, "kT = 3 eV": {"value": 1.9e-15, "with_the_methods'_highest_and_lowest_ionisation_energies": [1.8e-15, 1.9e-15]}, "kT = 5 eV": {"value": 1.2e-14, "with_the_methods'_highest_and_lowest_ionisation_energies": [1.1e-14, 1.2e-14]}, "kT = 10 eV": {"value": 5.6e-14, "with_the_methods'_highest_and_lowest_ionisation_energies": [5.5e-14, 5.6e-14]}}, "on_G₀W₀'s_levels": {"G₀W₀_levels_[binding_eV,kinetic_eV,electrons,make-up]": [[10.6, 19.9, 4, "94% Br 4p"], [13.5, 24.2, 2, "53% Br 4p, 34% C 2p"], [15.7, 25.8, 4, "58% C 2p, 33% H 1s"], [22.1, 29.9, 2, "32% C 2s, 28% Br 4s"], [25.6, 19.1, 2, "59% Br 4s, 21% C 2s"], [281.0, 435.6, 2, "99% C 1s", "DFT's"]], "BEB_cross_section_Å²": {"12 eV": 0.423, "15 eV": 1.39, "20 eV": 3.22, "30 eV": 5.62, "50 eV": 7.35, "70 eV": 7.54, "100 eV": 7.12, "200 eV": 5.4, "500 eV": 3.06, "1000 eV": 1.82}, "its_peak": {"eV": 65, "Å²": 7.55}, "BEB_rate_coefficient_for_Maxwellian_electrons_m³_per_s": {"kT = 2 eV": 2.2e-16, "kT = 3 eV": 1.8e-15, "kT = 5 eV": 1.2e-14, "kT = 10 eV": 5.7e-14}, "agreement": "Its first level, at 10.59 eV, is within 1% of ωB97M-V's vertical ionisation energy without its spin–orbit shift. Its peak is 4% above that on Hartree–Fock's levels, and its rate at kT = 3 eV is 5% below theirs."}, "in_ωB97M-V": {"dipole_moment_D": 1.82, "mean_polarisability_Å³": 5.5}, "atoms_in_ωB97X-D3(BJ)_Å": "C 0.000 0.000 0.000; H 0.788 -0.595 -0.454; H 0.284 1.048 0.045; H -0.248 -0.376 0.989; Br -1.575 -0.147 -1.109", "run_times": ["ωB97X-D3(BJ) relaxations of a neutral species, with its vibrations, and its single points in four functionals and with spin–orbit coupling, and its ions at that structure, its Hartree–Fock orbitals and its dipole in small fields, in PySCF (5 atoms): 84 s on 4 vCPUs (AMD EPYC).", "ωB97X-D3(BJ) single points of a neutral and its cation, with the neutral's Hartree–Fock orbitals and G0W0 levels, in PySCF (5 atoms): 18 s on 4 vCPUs (Intel Xeon)."]}